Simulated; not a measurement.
{"formula": "C7H7KO6S", "space_group": "P-1", "property": "surface energy and band edges", "of": {"face": "(0 1 0)", "termination": "H, with O at 0.55 Å beneath it as cut"}, "method": {"name": "r²SCAN+rVV10 on a slab, with HSE06 for the band edges that are marked so", "program": "dft", "known_error": "In our tests on ten faces, ionisation energies were on average 0.4 eV off in HSE06 and 0.8 in r²SCAN, and up to 1.1 and 1.7 too low (MgO), and seven faces' affinities 0.3 and 0.4 eV off on average, and up to 0.9 and 1.2; the surface energy is untested."}, "notes": ["The cut parts a slightly buckled plane of atoms, and a face that ends in the whole plane can have very different values.", "The slab is bare and stoichiometric. A learned potential (PET-OMat) chose its cut and starting positions, from which r²SCAN+rVV10 relaxed it, with its middle held. A reconstruction may have been missed.", "The remaining notes are on the crystal's structure and ground state.", "The gap in r²SCAN+rVV10 is typically 20 to 30% too narrow, by our tests."], "caution": "The crystal's structure or ground state is in some doubt; see the notes after the results.", "values": {"surface_energy_J_per_m2": 0.18, "ionisation_energy_eV": 6.7, "electron_affinity_eV": 3.12, "ionisation_energy_hse06_eV": 7.14, "electron_affinity_hse06_eV": 2.78, "gap_at_face_eV": 3.58, "tensile_surface_stress_averaged_over_directions_N_per_m": 0.4, "outer_atoms_move_out_from_slab_middle_A": {"H": -0.24}}, "structure": {"cell": {"a": 5.941, "b": 6.537, "c": 12.358, "alpha": 92.8, "beta": 96.39, "gamma": 106.06}, "sites": [["K", "2i", 0.1013, 0.3149, 0.1086], ["H", "2i", 0.1899, 0.8581, 0.2483], ["H", "2i", 0.3358, 0.3584, 0.4679], ["H", "2i", 0.3585, 0.8747, 0.4417], ["H", "2i", 0.4066, 0.8323, 0.7132], ["H", "2i", 0.4204, 0.7381, 0.8746], ["H", "2i", 0.5081, 0.3822, 0.6636], ["H", "2i", 0.4781, 0.0114, 0.1302], ["C", "2i", 0.0208, 0.7539, 0.4981], ["C", "2i", 0.0755, 0.8082, 0.3103], ["C", "2i", 0.1172, 0.7603, 0.6147], ["C", "2i", 0.1683, 0.2651, 0.7183], ["C", "2i", 0.1696, 0.8167, 0.4186], ["C", "2i", 0.2232, 0.3157, 0.5312], ["C", "2i", 0.3187, 0.3271, 0.6397], ["O", "2i", 0.0072, 0.2959, 0.3137], ["O", "2i", 0.1511, 0.0988, 0.9062], ["O", "2i", 0.253, 0.4832, 0.907], ["O", "2i", 0.3508, 0.8314, 0.6331], ["O", "2i", 0.4639, 0.7056, 0.1406], ["O", "2i", 0.5247, 0.85, 0.8386], ["S", "2i", 0.2867, 0.2851, 0.8578]], "relaxed_in": "r²SCAN+rVV10", "starting_structure": "a measured one from the Crystallography Open Database", "slab": {"atoms": 132, "thickness_A": 18.8, "surface_cell": {"a": 5.94, "b": 12.36, "gamma": 83.6}}}, "ground_state": {"method": "r²SCAN+rVV10", "program": "dft", "energy_above_hull_meV_per_atom": 145, "magnetic_order": "none"}, "notes_on_the_results": {"notes": ["The cut breaks 2.7 K–O (2.69 Å) bonds per nm², besides 2.7 H···O (1.99 Å) hydrogen bonds, for the two new faces together.", "The remaining notes are on the crystal's structure and ground state.", "Its volume ends 6% smaller than in the measured structure from which it began."]}, "run_times": {"this_property": ["The learned potential PET-OMat, first guess at the structure, which DFT may not use (44 atoms): 21 s on 4 vCPUs (Intel Xeon).", "The learned potential PET-OMat, screening and relaxations of candidate slabs, 4 runs: from 4.0 min (at most 128 atoms, 1 face) to 21 min (at most 200 atoms, 10 faces) on 16 vCPUs, summing to 46 min.", "r²SCAN+rVV10 relaxation in a fixed cell, 6 runs (cell with vacuum): from 20 s (44 atoms, 9 k-points, 8 steps) to 98 s (132 atoms, 6 k-points, 9 steps) on 16 vCPUs, summing to 6.2 min.", "r²SCAN+rVV10 single point, 12 runs: from 4 s (44 atoms, 6 k-points, cell with vacuum) to 63 s (132 atoms, 8 k-points, cell with vacuum) on 16 vCPUs, summing to 5.1 min.", "r²SCAN+rVV10 single point with band energies, 5 runs: from 3 s (44 atoms, 12 k-points, bands at 1 k-point) to 2.9 min (132 atoms, 8 k-points, bands at 22 k-points, cell with vacuum) on 16 vCPUs, summing to 5.3 min.", "HSE06 single point with band energies (44 atoms, 12 k-points, bands at 2 k-points): 33 s on 16 vCPUs (Intel Xeon).", "HSE06 single point, 3 runs (cell with vacuum): from 29 s (44 atoms, 6 k-points) to 71 s (88 atoms, 2 k-points) on 16 vCPUs, summing to 2.2 min.", "Together these used 17 vCPU-hours.", "These runs were for 3 cuts of its faces together."]}}